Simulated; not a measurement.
{"formula": "FrSc(CO3)2", "space_group": "C2/c", "property": "spin–orbit splittings at the band edges", "method": {"name": "r²SCAN with spin–orbit coupling", "program": "dft", "known_error": "In our tests on 11 semiconductors with no atom heavier than tellurium, r²SCAN's split-off energies were typically 5% under the measured ones (in Carrier and Wei, arXiv:cond-mat/0403409), while its gaps are usually too narrow, and its spin splittings have had only one test against measurement (Sakano et al., arXiv:1205.3005)."}, "notes": ["The bands, and so the gap, were made self-consistent with spin–orbit coupling, with no atom moved.", "The crystal has an inversion, which with time reversal keeps every level twofold, so no band's spins are split.", "Coordinates of k are in the reciprocal axes of the conventional cell.", "The remaining notes are on the crystal's structure and ground state.", "Nearly all the compounds of Fr from which the hull is built are copies of like elements' compounds, so a missing competing phase is likelier than usual.", "The gap in r²SCAN is typically 20 to 30% too narrow, by our tests."], "values": {"r²SCAN_gap_without_the_coupling_eV": 3.97, "r²SCAN_gap_with_the_coupling_eV": 3.97, "valence_top_at": "Γ", "conduction_bottom_at": "zone-boundary point k = (0, 1, 0)", "valence_spin_splitting_meV": 0, "valence_spin_splitting_coefficient_α_eV_Å": 0, "conduction_spin_splitting_meV": 0, "conduction_spin_splitting_coefficient_α_eV_Å": 0}, "structure": {"cell": {"a": 8.94, "b": 9.362, "c": 7.86, "beta": 115.32}, "sites": [["Fr", "4e", 0, 0.1154, 0.25], ["Sc", "4e", 0, 0.6499, 0.25], ["C", "8f", 0.2085, 0.3857, 0.1976], ["O", "8f", 0.0981, 0.3477, 0.0365], ["O", "8f", 0.1557, 0.1848, 0.7235], ["O", "8f", 0.1837, 0.4922, 0.2851]], "relaxed_in": "r²SCAN", "starting_structure": "a guess, made by putting other elements into another crystal's structure, with its cell estimated from like compounds, by learned potentials and a fit to DFT's volumes"}, "ground_state": {"method": "r²SCAN", "program": "dft", "energy_above_hull_meV_per_atom": 0, "magnetic_order": "none"}, "notes_on_the_results": {"notes": ["Without the coupling, neither edge is a threefold level that lies clear of the other bands, so no split-off energy is given."]}, "run_times": {"this_property": ["r²SCAN+SOC single point with band energies (20 atoms, 36 k-points, with a search for the band edges over many further k-points): 14 min on 16 vCPUs (Intel Xeon)."]}}